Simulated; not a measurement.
{"formula": "Mg3Te2Se", "space_group": "Cc", "property": "orbital make-up of the electronic states", "method": {"name": "r²SCAN+rVV10, with Löwdin's projections of the states", "program": "our DFT code", "known_error": "In our tests on 61 crystals, our DFT code and VASP agreed within 0.05 eV on a centre and 1 point on a share nine times in ten, but another choice of orbitals often changes a share by 10 to 60% of itself, and typically moves a centre by 0.1 eV, or by 0.3 for an early metal's d and 0.7 for a metal's p."}, "notes": ["Our DFT code projects the states on free atoms' orbitals, made orthogonal by Löwdin's method, and our own script averages over energy, so counts and shares are approximate.", "A shell's centre is the mean energy of the middle 80% of its filled states, over all its element's atoms, and its marks are the means around their 10% and 90% points. Its count includes its share of the bonds, so a formally empty shell has one too.", "Energies are from the valence-band top, and states are counted down to −17 eV. A shell may have gaps between its marks, so its centre is a mean and needn't be a level. Weight in a distant band can pull a mark far out, and the centre too.", "The shares of the highest filled and the lowest empty state are means over any states that are degenerate with them. Those within 0.3 eV can differ, since a flatter band nearby can outweigh that state.", "These states are calculated without spin–orbit coupling, which would split Se 4p and Te 5p.", "The remaining notes are on the crystal's structure and ground state.", "The gap in r²SCAN+rVV10 is typically 20 to 30% too narrow, by our tests.", "With spin–orbit coupling a gap in r²SCAN+rVV10 is usually too narrow, so it needn't be nearer the real one than the gap without."], "caution": "Some of these results are doubtful; see the notes after them.", "values": {"filled_shells": {"Te 5s": {"electrons_per_atom": 1.9, "centre_eV": -9.81, "lower_mark_eV": -10.1, "upper_mark_eV": -9.2}, "Te 5p": {"electrons_per_atom": 5.3, "centre_eV": -1.29, "lower_mark_eV": -2.9, "upper_mark_eV": -0.3}, "Se 4p": {"electrons_per_atom": 5.4, "centre_eV": -2.03, "lower_mark_eV": -3.1, "upper_mark_eV": -0.9}}, "shares_within_0.3_eV_of_the_valence_band_top_percent": {"Te 5p": 88, "Se 4p": 8, "the rest": 3}, "shares_within_0.3_eV_of_the_conduction_band_bottom_percent": {"Te 5s": 11, "Te 5p": 2, "Se 4p": 1, "the rest": 86}, "shares_of_the_highest_filled_state_percent": {"Te 5p": 88, "Se 4p": 10, "the rest": 3}, "shares_of_the_lowest_empty_state_percent": {"Te 5s": 20, "the rest": 80}}, "structure": {"cell": {"a": 7.672, "b": 13.303, "c": 7.659, "beta": 109.33}, "sites": [["Mg", "4a", 0, 0.0734, 0], ["Mg", "4a", 0.0055, 0.239, 0.5227], ["Mg", "4a", 0.0303, 0.416, 0.0232], ["Te", "4a", 0.3852, 0.0843, 0.1395], ["Te", "4a", 0.3876, 0.2541, 0.6393], ["Se", "4a", 0.3869, 0.4202, 0.1407]], "relaxed_in": "r²SCAN+rVV10", "starting_structure": "a calculated one from the Alexandria database"}, "ground_state": {"method": "r²SCAN+rVV10", "program": "our DFT code", "energy_above_hull_meV_per_atom": 18, "magnetic_order": "none"}, "notes_on_the_results": {"notes": ["The rest of the states lies in shells that aren't named, such as most elements' outer s, or in no orbital, as between the atoms. At the conduction-band bottom it is so large that the named shells are a poor description. Most metals' empty p shells aren't projected on, so their neighbours' counts and shares take in part of that weight."]}, "run_times": {"this_property": ["Our DFT code, r²SCAN+rVV10 single point with density of states (12 atoms, 4×4×4 k-mesh, 648-point k-mesh for the density of states): 82 s on 16 vCPUs (Intel Xeon)."]}}